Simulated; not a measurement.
{"material": "amorphous SiO₂/largely crystalline HfO₂ with an oxide layer of 50% Li and 50% Sn, at 3.6×10¹⁴ cations/cm²", "family": "thinner and thicker dipole layers between amorphous silica and largely crystalline hafnia", "design": {"dopant": "Sn", "codopant": "Li", "share": 50, "cations": 4}, "added_cations_1e14_per_cm2": {"Li": 1.81, "Sn": 1.81}, "method": "Learned potentials made this structure. NEP89 quenched the two films, and PET-MAD relaxed them, and then, with every mass set to 25 u, melted the middle of the stack at 5000 K, held it at 3200 K for 4.5 ps, cooled it to 1400 K in 9 ps and then to 100 K, and relaxed it. r²SCAN at 500 eV (PAW, Γ point, dipole correction) then relaxed it for up to 12 steps, towards 0.12 eV/Å. Atoms tagged 0 stayed where the potentials put them, and those tagged 2 moved as one body. The undoped stacks' and crystalline oxides' values were calculated beforehand in the DFT code, with the same PAW files. A threshold shift is the vacuum step of a blank, which is the same stack with a layer of HfO₂, less this stack's. The blank's layer has as many cations as this one. What HSE06 adds to the blank is taken from a blank with eight. No cell was tested for whether bonds still join the silica to the hafnia.", "check_against_measurements": "At this dose the method failed its check. With La, Al and Y, mean shifts from the blank were 0.165 V off, where predicting no shift gives 0.166, though the three came out in the measured order. From the stack with no layer, which wasn't the check's zero, they were 0.05 V off. The measured values were interpolated or scaled from other doses, and the other elements and quantities are unchecked at this one. No measured shift was compared for Li. No measured shift was compared for Sn.", "limits": "There is no silicon channel, gate metal or fixed charge, and the layer was put at the interface by hand. The potentials have no explicit long-range electrostatics. PET-MAD's energies favour large dipoles more than r²SCAN's do, so it probably exaggerates differences between layers. The slab's free faces can set its gap. The melt's height is fixed by an assumed volume for each oxide, which the added thickness mostly repeats.", "note": "This is one small glass. Its step scatters from glass to glass by 0.6 to 1.2 V, depending on the layer, so only the mean of many is a prediction. A state's shares are as the DFT code divides it among the atoms, and another division would give other shares.", "zero_of_the_shifts": "The blank only adds HfO₂ to HfO₂, which should shift nothing, yet its vacuum step lies 0.21 ± 0.05 V from that of the stack with no layer, for an unknown cause. So the zero of these shifts is unsure by about that much, and those from the blank were mostly more negative than the measured ones.", "threshold_shift_of_all_cells_V": {"mean": -0.306, "standard_error": 0.077, "cells": 124, "mean_from_the_stack_with_no_layer": -0.094}, "r2SCAN": {"vacuum_step_hafnia_less_silica_eV": -1.278, "slab_gap_eV": 3.596, "highest_filled_state_shares": {"O": 0.96, "Si": 0.0, "Hf": 0.04, "Sn": 0.0, "Li": 0.0}, "lowest_empty_state_shares": {"O": 0.5, "Si": 0.01, "Hf": 0.26, "Sn": 0.22, "Li": 0.0}, "threshold_shift_V": -0.394, "largest_force_left_eV_per_angstrom": 0.091, "dopants": {"Li": {"effective_coordination_number": 3.0, "oxygen_bond_angstrom": 1.924, "share_of_its_oxygens_on_Si": 0.57, "share_of_its_oxygens_on_Hf": 0.71}, "Sn": {"effective_coordination_number": 5.35, "oxygen_bond_angstrom": 2.046, "share_of_its_oxygens_on_Si": 0.27, "share_of_its_oxygens_on_Hf": 0.82}}, "Si_O_Si_bridges": 41, "oxygens_on_one_Si": 14, "O_O_bonds": 0}, "structure_from_the_learned_potentials": {"cell_angstrom": [10.5, 10.5, 27.0], "elements": "O Si O O O O O O O O O O O Si Si Si O O Si Si O O O O Si Si O Si Si O Si O Si O O O O Si O Si Si O O O Si O O O O O Si O O O O O O O Si O Si O Si O O Si Si Si Si O O O Hf O O Hf Hf O O O O O O O O O O O O Hf O O O Hf O Hf O O O O O O Hf O Hf O O Hf Hf Hf O O Hf O O O Hf Hf O O O O Hf O Hf Hf O Hf O Hf O Hf O O Hf Hf O O O Hf O O O Hf Sn O O Sn O Li O O Li", "tags": "011001110001000011001101111100011001001110000010100101100001111000110011111211222221112122211112112122211122112122221122112121221122211222111212111111111", "positions_angstrom": [[9.02, 7.674, 5.966], [7.178, 8.374, 12.169], [3.589, 7.95, 10.408], [6.569, 7.898, 8.576], [5.704, 0.952, 7.618], [4.171, 8.121, 14.118], [5.709, 8.873, 11.724], [2.644, 1.712, 9.605], [7.184, 9.766, 6.028], [5.627, 4.313, 5.4], [6.888, 3.154, 7.285], [1.628, 2.154, 11.865], [9.786, 10.264, 5.926], [10.114, 6.482, 6.304], [3.222, 9.884, 6.246], [6.782, 3.162, 5.656], [1.141, 4.94, 12.235], [2.554, 8.996, 15.993], [4.653, 4.762, 6.666], [9.652, 3.538, 5.94], [5.559, 5.742, 10.212], [6.674, 7.18, 13.221], [3.261, 10.345, 7.798], [5.805, 2.332, 9.67], [4.988, 4.864, 11.475], [2.132, 7.855, 9.661], [1.724, 9.463, 9.642], [0.769, 6.633, 15.526], [9.175, 4.836, 8.562], [6.327, 1.685, 5.166], [5.993, 0.391, 6.094], [7.141, 10.429, 9.768], [4.233, 9.24, 11.165], [0.166, 2.249, 5.799], [3.303, 5.57, 6.241], [1.745, 4.151, 9.885], [5.41, 5.811, 7.632], [2.508, 6.942, 6.658], [4.563, 10.452, 10.12], [5.905, 0.83, 10.351], [7.65, 8.949, 9.287], [2.224, 7.022, 8.251], [3.272, 8.268, 6.166], [9.987, 6.098, 7.896], [8.67, 9.215, 6.456], [1.891, 0.118, 5.625], [7.98, 8.166, 10.722], [4.352, 3.371, 7.502], [0.773, 2.677, 14.195], [10.084, 5.055, 5.494], [0.534, 0.724, 6.328], [9.838, 4.77, 10.069], [1.067, 7.062, 5.947], [3.835, 3.641, 11.22], [6.09, 4.018, 12.29], [8.748, 9.251, 8.078], [8.274, 3.358, 5.085], [9.363, 3.619, 7.524], [5.638, 2.512, 8.091], [6.092, 1.174, 11.919], [0.659, 1.511, 13.034], [4.363, 5.927, 12.585], [0.797, 5.242, 10.671], [4.597, 10.316, 5.526], [0.81, 0.624, 7.958], [6.348, 6.304, 8.831], [2.452, 2.926, 10.664], [5.119, 6.822, 13.734], [2.168, 0.381, 8.848], [7.698, 5.417, 8.826], [3.307, 9.856, 12.303], [1.13, 6.836, 10.464], [3.972, 7.568, 16.263], [3.684, 3.376, 14.176], [5.57, 8.734, 16.273], [2.11, 0.78, 21.483], [2.102, 10.138, 17.702], [2.369, 6.307, 15.192], [3.859, 7.179, 21.914], [3.859, 9.986, 21.855], [7.358, 9.988, 21.863], [7.361, 1.929, 21.913], [3.86, 4.736, 21.86], [7.354, 3.986, 18.198], [2.104, 3.629, 16.213], [2.116, 0.989, 15.857], [9.099, 4.783, 19.907], [5.3, 6.203, 15.243], [9.108, 7.504, 20.099], [9.108, 0.782, 21.485], [5.608, 10.031, 19.901], [1.157, 0.038, 13.678], [9.428, 1.008, 15.555], [5.62, 9.986, 17.791], [3.834, 3.494, 18.199], [2.11, 6.031, 21.487], [8.511, 6.575, 17.178], [3.887, 5.967, 17.6], [9.098, 10.032, 19.901], [6.894, 0.886, 17.264], [7.357, 4.739, 21.868], [5.608, 4.783, 19.906], [5.61, 0.781, 21.487], [9.166, 3.433, 16.374], [5.456, 4.585, 17.701], [3.801, 8.742, 18.243], [3.859, 1.927, 21.913], [0.36, 3.367, 20.387], [3.075, 9.999, 14.259], [1.802, 4.471, 14.036], [2.107, 4.778, 19.905], [0.136, 5.343, 14.791], [3.861, 8.616, 20.384], [2.11, 2.252, 20.095], [5.61, 7.504, 20.102], [2.107, 10.027, 19.9], [9.62, 9.813, 14.343], [0.42, 2.2, 16.396], [0.357, 9.986, 21.853], [0.36, 7.179, 21.913], [3.99, 0.773, 17.543], [0.691, 1.05, 17.918], [0.36, 8.616, 20.383], [4.441, 0.965, 14.557], [7.359, 3.372, 20.39], [9.047, 8.458, 17.521], [7.361, 7.18, 21.915], [3.86, 3.368, 20.387], [0.433, 3.751, 18.237], [7.619, 2.154, 16.028], [0.361, 1.927, 21.912], [9.108, 6.033, 21.49], [5.612, 2.254, 20.101], [7.293, 8.796, 18.359], [9.188, 4.853, 17.782], [5.61, 6.032, 21.491], [9.11, 2.256, 20.099], [0.358, 4.737, 21.858], [0.682, 6.2, 17.18], [3.726, 2.245, 16.126], [0.436, 8.829, 18.201], [2.109, 7.501, 20.097], [8.439, 9.125, 15.816], [7.359, 8.621, 20.387], [5.309, 2.465, 13.3], [5.636, 3.213, 16.278], [7.05, 2.087, 14.19], [2.14, 4.896, 17.82], [0.156, 8.064, 15.088], [7.894, 1.346, 12.629], [9.662, 1.024, 12.778], [8.156, 9.283, 13.077], [7.037, 7.875, 15.379]]}, "structure_after_r2SCAN": {"cell_angstrom": [10.5, 10.5, 27.0], "elements": "O Si O O O O O O O O O O O Si Si Si O O Si Si O O O O Si Si O Si Si O Si O Si O O O O Si O Si Si O O O Si O O O O O Si O O O O O O O Si O Si O Si O O Si Si Si Si O O O Hf O O Hf Hf O O O O O O O O O O O O Hf O O O Hf O Hf O O O O O O Hf O Hf O O Hf Hf Hf O O Hf O O O Hf Hf O O O O Hf O Hf Hf O Hf O Hf O Hf O O Hf Hf O O O Hf O O O Hf Sn O O Sn O Li O O Li", "tags": "011001110001000011001101111100011001001110000010100101100001111000110011111211222221112122211112112122211122112122221122112121221122211222111212111111111", "positions_angstrom": [[9.02, 7.674, 5.966], [7.276, 8.398, 12.107], [3.592, 7.913, 10.378], [6.569, 7.898, 8.576], [5.704, 0.952, 7.618], [4.392, 8.144, 14.042], [5.778, 8.769, 11.625], [2.723, 1.75, 9.493], [7.184, 9.766, 6.028], [5.627, 4.313, 5.4], [6.888, 3.154, 7.285], [1.7, 2.233, 11.677], [9.786, 10.264, 5.926], [10.114, 6.482, 6.304], [3.222, 9.884, 6.246], [6.782, 3.162, 5.656], [1.311, 4.959, 12.077], [2.72, 9.141, 15.808], [4.653, 4.762, 6.666], [9.652, 3.538, 5.94], [5.583, 5.819, 10.214], [6.854, 7.211, 13.214], [3.261, 10.345, 7.798], [5.822, 2.317, 9.662], [5.055, 4.881, 11.431], [2.13, 7.871, 9.646], [1.736, 9.481, 9.657], [0.97, 6.795, 15.341], [9.175, 4.836, 8.562], [6.327, 1.685, 5.166], [5.993, 0.391, 6.094], [7.196, 10.416, 9.752], [4.309, 9.187, 11.09], [0.166, 2.249, 5.799], [3.303, 5.57, 6.241], [1.772, 4.215, 9.696], [5.41, 5.811, 7.632], [2.508, 6.942, 6.658], [4.622, 10.384, 10.03], [5.932, 0.797, 10.286], [7.671, 8.928, 9.27], [2.224, 7.022, 8.251], [3.272, 8.268, 6.166], [9.987, 6.098, 7.896], [8.67, 9.215, 6.456], [1.891, 0.118, 5.625], [8.073, 8.137, 10.673], [4.352, 3.371, 7.502], [0.952, 2.824, 14.012], [10.084, 5.055, 5.494], [0.534, 0.724, 6.328], [9.857, 4.762, 10.056], [1.067, 7.062, 5.947], [3.869, 3.767, 11.06], [6.201, 4.004, 12.135], [8.748, 9.251, 8.078], [8.274, 3.358, 5.085], [9.363, 3.619, 7.524], [5.638, 2.512, 8.091], [6.112, 1.092, 11.857], [0.788, 1.641, 12.884], [4.509, 5.896, 12.639], [0.838, 5.267, 10.56], [4.597, 10.316, 5.526], [0.81, 0.624, 7.958], [6.348, 6.304, 8.831], [2.517, 3.017, 10.495], [5.309, 6.826, 13.735], [2.168, 0.381, 8.848], [7.698, 5.417, 8.826], [3.411, 9.854, 12.219], [1.081, 6.885, 10.417], [4.165, 7.782, 16.177], [3.86, 3.396, 13.969], [5.812, 8.873, 16.041], [2.395, 0.988, 21.178], [2.327, 10.361, 17.474], [2.58, 6.459, 15.09], [4.144, 7.387, 21.609], [4.144, 10.194, 21.55], [7.643, 10.196, 21.558], [7.646, 2.138, 21.608], [4.145, 4.945, 21.555], [7.581, 4.194, 17.836], [2.33, 3.808, 15.97], [2.358, 1.167, 15.653], [9.385, 4.992, 19.602], [5.511, 6.196, 15.277], [9.394, 7.713, 19.794], [9.394, 0.991, 21.18], [5.893, 10.24, 19.596], [1.318, 0.194, 13.551], [9.675, 1.167, 15.379], [5.926, 10.181, 17.512], [4.141, 3.714, 17.824], [2.395, 6.239, 21.182], [8.712, 6.744, 16.827], [4.077, 6.196, 17.494], [9.384, 10.24, 19.596], [7.162, 1.124, 17.067], [7.642, 4.947, 21.563], [5.894, 4.991, 19.601], [5.896, 0.99, 21.181], [9.433, 3.633, 16.09], [5.74, 4.87, 17.227], [4.076, 8.936, 17.974], [4.144, 2.135, 21.608], [0.645, 3.576, 20.082], [3.24, 10.158, 14.14], [2.039, 4.592, 13.864], [2.392, 4.987, 19.599], [0.371, 5.525, 14.557], [4.146, 8.825, 20.079], [2.395, 2.461, 19.79], [5.895, 7.712, 19.796], [2.392, 10.236, 19.595], [9.781, 9.994, 14.152], [0.643, 2.382, 16.186], [0.642, 10.195, 21.547], [0.646, 7.387, 21.608], [4.25, 0.94, 17.332], [0.931, 1.252, 17.721], [0.645, 8.824, 20.078], [4.692, 1.025, 14.451], [7.645, 3.581, 20.085], [9.334, 8.596, 17.221], [7.646, 7.389, 21.61], [4.145, 3.576, 20.082], [0.694, 3.931, 17.949], [7.872, 2.361, 15.806], [0.646, 2.136, 21.607], [9.393, 6.241, 21.185], [5.897, 2.463, 19.796], [7.584, 8.975, 18.058], [9.442, 5.06, 17.481], [5.896, 6.24, 21.186], [9.395, 2.464, 19.794], [0.644, 4.945, 21.553], [0.848, 6.361, 16.992], [3.97, 2.42, 15.965], [0.713, 9.02, 17.917], [2.395, 7.71, 19.792], [8.604, 9.367, 15.608], [7.644, 8.83, 20.082], [5.546, 2.474, 13.21], [5.897, 3.382, 15.913], [7.33, 2.09, 13.973], [2.389, 5.092, 17.546], [0.302, 8.229, 14.99], [7.978, 1.085, 12.442], [9.801, 1.11, 12.626], [8.211, 9.427, 12.932], [7.293, 8.11, 15.145]]}, "run_times": ["melt and quench of 2 cells with the learned potential PET-MAD, 64 runs (153 atoms): 2,410 to 6,810 s each on 4 vCPUs (AMD EPYC, Intel Xeon).", "r²SCAN relaxation, 128 runs (153 atoms): 100 to 807 s each on 16 vCPUs (AMD EPYC, Intel Xeon).", "HSE06 single point, 4 runs (153 atoms): 536 to 932 s each on 16 vCPUs (AMD EPYC, Intel Xeon)."]}